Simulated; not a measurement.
{"formula": "CsK2InBr4", "space_group": "P2/m", "property": "relaxed structure and formation energy", "method": {"name": "r²SCAN+rVV10", "program": "dft"}, "notes": ["A learned potential took the relaxation's first steps, and DFT finished it. No distortion of lower symmetry was looked for, except any that an order of spins or orbitals brings, so the crystal may be unstable against one.", "The hull is built from a list of measured and predicted phases of these elements, in the same method. Most of those were relaxed by a learned potential and then loosely by DFT, which in a few left the potential's cell as it was.", "A label such as K1 counts that element's sites, in the structure's order.", "The formation energy is relative to bcc Cs, bcc K, fcc In and solid Br₂.", "Our list of phases has no other structure of this formula, so none was compared.", "The gap of a halide in r²SCAN+rVV10 is typically 25 to 35% too narrow, by our tests."], "values": {"formation_energy_eV_per_atom": -1.645, "energy_above_hull_meV_per_atom": 53, "cohesive_energy_eV_per_atom": 3.04, "band_gap_eV": 3.4, "gap_is_direct": false, "least_direct_gap_eV": 3.51, "density_g_per_cm3": 3.53, "volume_Å3_per_atom": 37.97, "magnetic_order": "none", "dimensions_of_bonding": 3, "is_polar": false, "nearest_neighbours_Å": {"K–Br": 3.23, "In–Br": 3.38, "Cs–Br": 3.49}, "neighbours": {"Cs": "6 Br (2 at 3.49 and 4 at 3.50 Å) [CsBr₆ octahedron, angles 85 to 95°]", "K1": "6 Br at 3.35 Å [KBr₆ octahedron, angles 86 to 94°]", "K2": "6 Br at 3.23 Å [KBr₆ octahedron, angles 86 to 94°]", "In": "6 Br at 3.38 Å [InBr₆ octahedron, angles 84 to 96°]", "Br1": "3 K (1 at 3.23 and 2 at 3.35 Å), 2 In at 3.38 Å and 1 Cs at 3.49 Å", "Br2": "3 K (2 at 3.23 and 1 at 3.35 Å), 1 In at 3.38 Å and 2 Cs at 3.50 Å"}, "lowest_mixture_of_other_formulas": [{"formula": "KBr", "space_group": "Fm-3m", "share_of_atoms": 0.5, "formation_energy_eV_per_atom": -1.979, "structure_is_from": "the Materials Project"}, {"formula": "Cs3InBr6", "space_group": "P4_2/m", "share_of_atoms": 0.417, "formation_energy_eV_per_atom": -1.702, "structure_is_by_analogy": true}, {"formula": "In", "share_of_atoms": 0.083}], "energy_above_that_mixture_meV_per_atom": 53}, "structure": {"cell": {"a": 8.16, "b": 4.717, "c": 8.346, "beta": 109.01}, "sites": [["Cs", "1a", 0, 0, 0], ["K", "1f", 0, 0.5, 0.5], ["K", "1g", 0.5, 0, 0.5], ["In", "1e", 0.5, 0.5, 0], ["Br", "2m", 0.2577, 0, 0.7377], ["Br", "2n", 0.2697, 0.5, 0.2711]], "relaxed_in": "r²SCAN+rVV10", "before_relaxation": {"source": "a calculated one from the Alexandria database", "space_group": "P2/m", "cell": {"a": 8.395, "b": 4.853, "c": 8.449, "beta": 109.29}, "sites": [["Cs", "1a", 0, 0, 0], ["K", "1f", 0, 0.5, 0.5], ["K", "1g", 0.5, 0, 0.5], ["In", "1e", 0.5, 0.5, 0], ["Br", "2m", 0.258, 0, 0.7406], ["Br", "2n", 0.2684, 0.5, 0.2679]]}}, "notes_on_the_results": {"notes": ["Through its 6 Br, In shares edges with 2 In. That count leaves out Cs and K.", "No moments survive from a start with parallel spins.", "The band gap is indirect, from the zone-boundary point k = (0, 0, 0.5) to the zone-boundary point k = (0.5, 0, 0). The least direct gap lies at the zone-boundary point k = (0.5, 0, 0). Here k is in the reciprocal axes of the conventional cell."], "on_the_method": {"known_error": "On compounds with a large volume per atom in our tests, it missed measured formation enthalpies by 0.06 eV per atom and volumes by 1.7% on average. Its competing phases and elements may have used any of our builds. Put on one zero, their energies agreed within 0.13 meV per atom in nine of ten, but about one magnetic run in fifty ended in another state."}}, "run_times": {"relaxation_and_ground_state": ["The learned potential PET-MAD, first guess at the structure, which DFT may not use (8 atoms): 7 s on 4 vCPUs (AMD EPYC).", "r²SCAN+rVV10 single point (8 atoms, 32 k-points, spin-polarised): 9 s on 4 vCPUs (Intel Xeon).", "r²SCAN+rVV10 relaxation (8 atoms, 32 k-points, 5 steps): 20 s on 4 vCPUs (Intel Xeon).", "r²SCAN+rVV10 relaxation (8 atoms, 120 k-points, 2 steps): 15 s on 16 vCPUs (Intel Xeon).", "r²SCAN+rVV10 single point with band energies (8 atoms, 32 k-points, bands at 90 k-points): 6 s on 16 vCPUs (Intel Xeon).", "r²SCAN+rVV10 single point with band energies (8 atoms, 32 k-points, bands at 46 k-points): 21 s on 4 vCPUs (Intel Xeon).", "Together these used 9.4 vCPU-minutes."]}}